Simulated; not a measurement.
{"formula": "FeNiAl2", "space_group": "Fm-3m", "property": "orbital make-up of the electronic states", "method": {"name": "r²SCAN, with Löwdin's projections of the states", "program": "our DFT code", "known_error": "In our tests on 61 crystals, our DFT code and VASP agreed within 0.05 eV on a centre and 1 point on a share nine times in ten, but another choice of orbitals often changes a share by 10 to 60% of itself, and typically moves a centre by 0.1 eV, or by 0.3 for an early metal's d and 0.7 for a metal's p."}, "notes": ["Our DFT code projects the states on free atoms' orbitals, made orthogonal by Löwdin's method, and our own script averages over energy, so counts and shares are approximate.", "A shell's centre is the mean energy of the middle 80% of its filled states, over all its element's atoms, and its marks are the means around their 10% and 90% points. Its count includes its share of the bonds, so a formally empty shell has one too.", "Energies are from the Fermi level, and states are counted down to −12 eV, or −17 for Al 3p. A shell may have gaps between its marks, so its centre is a mean and needn't be a level. Weight in a distant band can pull a mark far out, and the centre too.", "Densities of states are of both spins, and are converged to about 5%, except beside narrow peaks and in dips. Those at the Fermi level are averaged over about 0.1 eV, so beside a steep edge they take in its tail.", "The rest of the states lies in shells that aren't named, such as most elements' outer s, or in no orbital, as between the atoms. Most metals' empty p shells aren't projected on, so their neighbours' counts and shares take in part of that weight.", "The remaining notes are on the crystal's structure and ground state.", "r²SCAN puts the magnetic metals Cr, Fe and Co too low in energy beside many of their compounds, so one that has been made can seem unstable, most of all where that element is among its competing phases.", "r²SCAN can give a metal moments that are too large, or that the real one lacks, and can choose the wrong order."], "caution": "The crystal's structure or ground state is in some doubt; see the notes after the results.", "values": {"filled_shells": {"Fe 3d": {"electrons_per_atom": 7.1, "centre_eV": -1.63, "lower_mark_eV": -3.9, "upper_mark_eV": -0.4}, "Ni 3d": {"electrons_per_atom": 8.9, "centre_eV": -2.4, "lower_mark_eV": -4.0, "upper_mark_eV": -1.1}, "Al 3p": {"electrons_per_atom": 2.4, "centre_eV": -4.22, "lower_mark_eV": -8.1, "upper_mark_eV": -1.2}}, "states_at_the_fermi_level_per_eV_per_atom": 0.31, "mean_states_per_eV_per_atom_in_ranges_from_the_fermi_level": {"−1.5 to 0 eV": 1.05, "−0.3 to 0 eV": 0.51, "0 to 0.3 eV": 0.26, "0 to 1.5 eV": 0.35}, "shares_at_the_fermi_level_percent": {"Fe 3d": 51, "Al 3p": 20, "Ni 3d": 18, "the rest": 11}, "states_at_the_fermi_level_per_eV_per_atom_of_its_element": {"Fe 3d": 0.62, "Ni 3d": 0.23, "Al 3p": 0.12}}, "structure": {"cell": {"a": 5.743}, "sites": [["Fe", "4a", 0, 0, 0], ["Ni", "4b", 0.5, 0.5, 0.5], ["Al", "8c", 0.25, 0.25, 0.25]], "relaxed_in": "r²SCAN", "starting_structure": "a calculated one from the Open Quantum Materials Database"}, "ground_state": {"method": "r²SCAN", "program": "our DFT code", "energy_above_hull_meV_per_atom": 37, "magnetic_order": "antiferromagnetic"}, "notes_on_the_results": {"notes": ["Within 1.5 eV of the Fermi level the density of states, per eV and atom and averaged over about 0.1 eV, is highest (1.68) at −1.45 eV. Within 1.5 eV of the Fermi level it is lowest (0.25) at +0.15 eV.", "The remaining notes are on the crystal's structure and ground state.", "Another structure of this formula, one from OQMD in space group P4/mmm, lies 23 meV per atom below the crystal.", "In its magnetic order, a distortion strains the crystal by up to 1.4%, which is averaged out in the structure that is given."]}, "run_times": {"this_property": ["Our DFT code, r²SCAN single point with density of states (16 atoms, 7×7×7 k-mesh, 13×13×13 k-mesh for the density of states, spin-polarised): 58 s on 16 vCPUs (AMD EPYC)."]}}